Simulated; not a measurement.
{"formula": "Mn3Co4Al", "space_group": "I4/mmm", "property": "Raman spectrum", "method": {"name": "harmonic modes at Γ, from force constants by displacements in r²SCAN", "program": "The DFT code, with our own scripts for the modes and their symmetries", "known_error": "In our tests on 8 metals, half of 23 measured Raman lines were met within 2.1%, but three were 13 to 15% off."}, "notes": ["The lines' areas aren't calculated.", "Scattering by magnons is left out.", "The k-points can move a metal's low modes far: in our tests a denser mesh raised one by half in one metal, and made a large imaginary one real in another.", "The remaining notes are on the crystal's structure and ground state.", "r²SCAN puts the magnetic metals Cr, Fe and Co too low in energy beside many of their compounds, so one that has been made can seem unstable, most of all where that element is among its competing phases.", "r²SCAN can give a metal moments that are too large, or that the real one lacks, and can choose the wrong order.", "r²SCAN's large moments on Mn made several metals' volumes over 5% too large in our tests."], "caution": "Some of these results are doubtful; see the notes after them.", "structure": {"cell": {"a": 4, "c": 11.385}, "sites": [["Mn", "2a", 0, 0, 0], ["Mn", "4e", 0, 0, 0.2507], ["Co", "8g", 0, 0.5, 0.1279], ["Al", "2b", 0, 0, 0.5]], "relaxed_in": "r²SCAN", "starting_structure": "a calculated one from the Alexandria database"}, "values": {"lines_allowed_by_symmetry": 6, "strongest_line_cm-1": null, "strongest_line_percent_of_area": null, "strongest_line_efficiency_1e-9_per_cm_per_sr": null, "total_efficiency_1e-9_per_cm_per_sr": null, "lines": [{"frequency_cm-1": 211, "symmetry": "Eg", "kinetic_energy_and_motion": "Co 77%, Mn 23%"}, {"frequency_cm-1": 215, "symmetry": "Eg", "kinetic_energy_and_motion": "Co 84%, Mn 16%"}, {"frequency_cm-1": 227, "symmetry": "A1g", "kinetic_energy_and_motion": "Co 91%"}, {"frequency_cm-1": 242, "symmetry": "B1g", "kinetic_energy_and_motion": "Co 100%"}, {"frequency_cm-1": 244, "symmetry": "A1g", "kinetic_energy_and_motion": "Mn 91%"}, {"frequency_cm-1": 312, "symmetry": "Eg", "kinetic_energy_and_motion": "Mn 62%, Co 38%"}], "optical_modes_by_where_symmetry_allows_them": {"Raman": "2A1g + B1g + 3Eg", "infrared": "3A2u + 4Eu", "neither Raman nor infrared": "B2u"}}, "ground_state": {"method": "r²SCAN", "program": "dft", "energy_above_hull_meV_per_atom": 45, "magnetic_order": "ferromagnetic"}, "notes_on_the_results": {"notes": ["In r²SCAN the crystal has no gap, so any laser would be in resonance.", "A separate calculation of its harmonic spectrum, by frozen waves, found no imaginary mode at its own wavevectors."]}, "run_times": {"this_property": ["r²SCAN finite-difference Γ-point phonons with their ground state (8 atoms, 864 k-points, spin-polarised): 3.9 min on 16 vCPUs (AMD EPYC)."]}}